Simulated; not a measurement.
{"formula": "Cu2PdGa", "space_group": "P4/mmm", "property": "orbital make-up of the electronic states", "method": {"name": "r²SCAN, with Löwdin's projections of the states", "program": "our DFT code", "known_error": "In our tests on 61 crystals, our DFT code and VASP agreed within 0.05 eV on a centre and 1 point on a share nine times in ten, but another choice of orbitals often changes a share by 10 to 60% of itself, and typically moves a centre by 0.1 eV, or by 0.3 for an early metal's d and 0.7 for a metal's p."}, "notes": ["Our DFT code projects the states on free atoms' orbitals, made orthogonal by Löwdin's method, and our own script averages over energy, so counts and shares are approximate.", "A shell's centre is the mean energy of the middle 80% of its filled states, over all its element's atoms, and its marks are the means around their 10% and 90% points. Its count includes its share of the bonds, so a formally empty shell has one too.", "Energies are from the Fermi level, and states are counted down to −12 eV, or −17 for Ga 4s and Ga 4p. A shell may have gaps between its marks, so its centre is a mean and needn't be a level. Weight in a distant band can pull a mark far out, and the centre too.", "Densities of states are of both spins, and are converged to about 5%, except beside narrow peaks and in dips. Those at the Fermi level are averaged over about 0.1 eV, so beside a steep edge they take in its tail.", "The rest of the states lies in shells that aren't named, such as most elements' outer s, or in no orbital, as between the atoms. Most metals' empty p shells aren't projected on, so their neighbours' counts and shares take in part of that weight."], "structure": {"cell": {"a": 3.686, "c": 3.829}, "sites": [["Cu", "2e", 0, 0.5, 0.5], ["Pd", "1a", 0, 0, 0], ["Ga", "1c", 0.5, 0.5, 0]], "relaxed_in": "r²SCAN", "starting_structure": "a calculated one, made by putting other elements into a structure from the Materials Project or the Crystallography Open Database and relaxing it with the learned potential PET-OMat"}, "values": {"filled_shells": {"Cu 3d": {"electrons_per_atom": 9.7, "centre_eV": -3.2, "lower_mark_eV": -4.7, "upper_mark_eV": -2.1}, "Pd 4d": {"electrons_per_atom": 9.4, "centre_eV": -3.78, "lower_mark_eV": -5.6, "upper_mark_eV": -1.9}, "Ga 4s": {"electrons_per_atom": 1.3, "centre_eV": -7.21, "lower_mark_eV": -9.7, "upper_mark_eV": -1.5}, "Ga 4p": {"electrons_per_atom": 2.4, "centre_eV": -4.31, "lower_mark_eV": -7.4, "upper_mark_eV": -0.6}}, "states_at_the_fermi_level_per_eV_per_atom": 0.42, "mean_states_per_eV_per_atom_in_ranges_from_the_fermi_level": {"−1.5 to 0 eV": 0.28, "−0.3 to 0 eV": 0.4, "0 to 0.3 eV": 0.4, "0 to 1.5 eV": 0.3}, "shares_at_the_fermi_level_percent": {"Ga 4p": 38, "Pd 4d": 21, "Cu 3d": 19, "Ga 4s": 4, "the rest": 18}, "states_at_the_fermi_level_per_eV_per_atom_of_its_element": {"Cu 3d": 0.16, "Pd 4d": 0.35, "Ga 4s": 0.059, "Ga 4p": 0.63}}, "ground_state": {"method": "r²SCAN", "program": "our DFT code", "energy_above_hull_meV_per_atom": 42, "magnetic_order": "none"}, "notes_on_the_results": {"notes": ["Within 1.5 eV of the Fermi level the density of states, per eV and atom and averaged over about 0.1 eV, is highest (0.60) at the lower end of that range. Within 1.5 eV of the Fermi level it is lowest (0.20) at −0.55 eV."]}, "run_times": {"this_property": ["Our DFT code, r²SCAN single point with density of states (4 atoms, 900 k-points, 5,508-point k-mesh for the density of states): 27 s on 4 vCPUs (AMD EPYC)."]}}